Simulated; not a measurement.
{"formula": "CaPtO3", "space_group": "Cmcm", "property": "the elastic constants, and the bulk, shear and Young's moduli", "method": {"name": "small strains, starting from the crystal as relaxed in MS2", "program": "VASP 6.6.1", "run_in": "MS2", "as_run": ["VASP strained the relaxed crystal, in MS2."], "in_general": "The cell is strained slightly along each independent direction, its atoms are relaxed, and the elastic constants are read from the stresses, in the ground state's own method and magnetic order. The moduli are Hill's means for a dense polycrystal at 0 K. They say how a perfect crystal gives at first, and nothing of when it yields or breaks. Our DFT code, VASP or ABINIT gives the forces and stresses, and our own scripts fit the constants to them. Outside our DFT code they also relax the atoms, and they correct VASP's stress for its cutoff."}, "notes": ["VASP strained the relaxed crystal, in MS2."], "structure": {"cell": {"a": 3.141, "b": 9.878, "c": 7.354}, "sites": [["Ca", "4c", 0, 0.2496, 0.25], ["Pt", "4a", 0, 0, 0], ["O", "4c", 0, 0.9169, 0.25], ["O", "8f", 0, 0.3718, 0.5466]], "relaxed_in": "MS2", "starting_structure": "a measured one from the Crystallography Open Database"}, "values": {"bulk_modulus_in_GPa": 165, "shear_modulus_in_GPa": 78, "Young's_modulus_in_GPa": 202}, "notes_on_the_results": {"notes": ["Elastic constants in GPa (atoms relaxed under strains of about 1%, x along a and y in the plane of a and b): C₁₁ = 362, C₁₂ = 98.2, C₁₃ = 66.6, C₂₂ = 224, C₂₃ = 127, C₃₃ = 326, C₄₄ = 69.0, C₅₅ = 49.2, C₆₆ = 89.7.", "A polycrystal, by Hill's mean: bulk modulus 165 GPa, shear modulus 77.9 GPa, Young's modulus 202 GPa, Poisson's ratio 0.30."]}, "run_times": {"this_calculation": ["The learned potential PET-OMat, finite-difference Hessian to precondition DFT's relaxation, 7 runs (10 atoms): 11 to 14 s each on 4 vCPUs (AMD EPYC), summing to 91 s.", "VASP, MS2 relaxation in a fixed cell for the elastic constants, 7 runs (10 atoms, 162 k-points): from 1.7 min (2 steps) to 3.1 min (3 steps) on 16 vCPUs, summing to 16 min.", "Together these used 4.4 vCPU-hours."]}}